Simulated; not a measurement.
{"formula": "InTe", "space_group": "Fm-3m", "property": "vacancy", "of": {"defect": "Te vacancy", "charge": 0}, "method": {"name": "r²SCAN+rVV10 supercell, relaxed in a fixed cell", "program": "dft", "known_error": "In 25 pure metals the vacancy's energy was 0.3 eV from the measured one on average and up to 1.1 eV off; no alloy or metallic compound was checked, and of magnetic compounds only two oxides, whose O vacancies were 0.3 and 0.9 eV too high."}, "notes": ["It is in a supercell of 54 atoms that repeats every 13.1 Å.", "Its cell was run without spin, so no moment was looked for.", "In the compound the chemical potential of Te is at most its element's, and wherever it is lower, the vacancy costs less by as much.", "The values leave out spin–orbit coupling.", "The remaining notes are on the crystal's structure and ground state.", "The measured crystal that matches it was made under high pressure, and may be only metastable at normal pressure.", "A real form can lie above another if it is made at high pressure or temperature. DFT can also misrank two forms, as r²SCAN puts rutile above anatase, and hcp Co above bcc."], "caution": "The crystal's structure or ground state is in some doubt; see the notes after the results.", "values": {"formation_energy_with_its_atom_put_in_its_element_eV": 1.45, "the_same_with_no_atom_moved_eV": 1.88, "element_as": "trigonal Te (space group P3_121)", "change_of_net_moment_muB": null}, "structure": {"cell": {"a": 6.19}, "sites": [["In", "4a", 0, 0, 0], ["Te", "4b", 0.5, 0.5, 0.5]], "relaxed_in": "r²SCAN+rVV10", "starting_structure": "a measured one from the Crystallography Open Database"}, "ground_state": {"method": "r²SCAN+rVV10", "program": "dft", "energy_above_hull_meV_per_atom": 48, "magnetic_order": "none"}, "notes_on_the_results": {"notes": ["Relaxing moves the nearest atoms: 6 In by 0.15 to 1.10 Å inwards. The distances that shorten by 0.4 Å or more, to under 3.6 Å, are 8 In–In from 4.38 to 3.56 Å.", "The final run's finer k-points raised the vacancy's energy by 0.16 eV, which is included. A learned potential (PET-OMat) gave DFT its first guess. It also pushed the atoms around this vacancy to look for other minima, and the lowest that it reached in that way led DFT to the form that counts. Such a search can miss a still lower one. Also relaxed: the same site from its first guess, 0.14 eV higher (its largest move is In's 0.48 Å).", "The remaining notes are on the crystal's structure and ground state.", "The crystal lies 48 meV per atom above another structure of this formula, one built by analogy with a form of InSe, in space group R3m."]}, "run_times": {"this_property": ["The learned potential PET-OMat, relaxations of a supercell with a vacancy (53 atoms, 1 defect position): 34 s on 16 vCPUs (AMD EPYC).", "r²SCAN+rVV10 relaxation in a fixed cell, 4 runs (2×2×2 k-mesh): from 27 s (54 atoms, 4 steps) to 49 s (53 atoms, 11 steps) on 16 vCPUs (AMD EPYC), summing to 2.5 min.", "r²SCAN+rVV10 single point, 3 runs: from 4 s (2 atoms, 6×6×6 k-mesh) to 47 s (53 atoms, 2×2×2 k-mesh) on 4 vCPUs (AMD EPYC), summing to 56 s.", "r²SCAN+rVV10 single point, 3 runs (5×5×5 k-mesh): from 43 s (53 atoms) to 63 s (54 atoms) on 16 vCPUs (AMD EPYC), summing to 2.6 min.", "Together these used 95 vCPU-minutes.", "Its runs, timed or not, include those on the perfect crystal, but not any shared ones behind its element's energy."]}}